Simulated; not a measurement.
{"material": "amorphous SiO₂/largely crystalline HfO₂ with an oxide layer of 50% Al and 50% Ra", "family": "dipole layers between amorphous silica and largely crystalline hafnia", "design": {"dopant": "Ra", "codopant": "Al", "share": 50}, "added_cations_1e14_per_cm2": {"Al": 3.63, "Ra": 3.63}, "method": "Learned potentials made this structure. NEP89 quenched the two films, and PET-MAD relaxed them, and then, with every mass set to 25 u, melted the middle of the stack at 5000 K, held it at 3200 K for 4.5 ps, cooled it to 1400 K in 9 ps and then to 100 K, and relaxed it. r²SCAN at 500 eV (PAW, Γ point, dipole correction) then relaxed it for up to 12 steps, towards 0.12 eV/Å. Atoms tagged 0 stayed where the potentials put them, and those tagged 2 moved as one body. The undoped stacks' and crystalline oxides' values were calculated beforehand in the DFT code, with the same PAW files. A threshold shift is the vacuum step of a blank, which is the same stack with a layer of HfO₂, less this stack's.", "check_against_measurements": "This method missed its check: for six elements, differences between mean shifts were 0.32 V off, where 0.25 was allowed and predicting no change gives 0.44. That supports a large change's direction, and not its size. The other quantities are unchecked. Measured with Al alone, in other stacks: +40 mV for each 10¹⁴/cm² (Suarez-Segovia et al., IEEE Electron Device Letters), and +0.12 V for 0.56 nm of its oxide (Zheng et al., IEEE Transactions on Electron Devices, 2022). No measured shift was compared for Ra.", "limits": "There is no silicon channel, gate metal or fixed charge, and the layer was put at the interface by hand. The potentials have no explicit long-range electrostatics. PET-MAD's energies favour large dipoles more than r²SCAN's do, so it probably exaggerates differences between layers. The slab's free faces can set its gap. The melt's height is fixed by an assumed volume for each oxide, which the added thickness mostly repeats.", "note": "This is one small glass. Its step scatters from glass to glass by 0.6 to 1.2 V, depending on the layer, so only the mean of many is a prediction. A state's shares are as the DFT code divides it among the atoms, and another division would give other shares.", "zero_of_the_shifts": "The blank only adds HfO₂ to HfO₂, which should shift nothing, yet its vacuum step lies 0.26 ± 0.05 V from that of the stack with no layer, for an unknown cause. So the zero of these shifts is unsure by about that much, and those from the blank were mostly more negative than the measured ones.", "threshold_shift_of_all_cells_V": {"mean": -0.494, "standard_error": 0.077, "cells": 127, "mean_from_the_stack_with_no_layer": -0.227}, "r2SCAN": {"vacuum_step_hafnia_less_silica_eV": 1.857, "slab_gap_eV": 1.298, "highest_filled_state_shares": {"O": 0.94, "Si": 0.0, "Hf": 0.04, "Ra": 0.02, "Al": 0.0}, "lowest_empty_state_shares": {"O": 0.54, "Si": 0.46, "Hf": 0.0, "Ra": 0.0, "Al": 0.0}, "threshold_shift_V": -2.624, "largest_force_left_eV_per_angstrom": 0.115, "dopants": {"Al": {"effective_coordination_number": 3.88, "oxygen_bond_angstrom": 1.766, "share_of_its_oxygens_on_Si": 0.53, "share_of_its_oxygens_on_Hf": 0.4}, "Ra": {"effective_coordination_number": 5.2, "oxygen_bond_angstrom": 2.754, "share_of_its_oxygens_on_Si": 0.26, "share_of_its_oxygens_on_Hf": 0.74}}, "Si_O_Si_bridges": 42, "oxygens_on_one_Si": 11, "O_O_bonds": 0}, "structure_from_the_learned_potentials": {"cell_angstrom": [10.5, 10.5, 29.0], "elements": "O Si Si O O Si Si O O Si O O O O O O Si Si O O O O O Si O O O O O Si O O Si Si Si O O O O O Si O Si O O Si O Si O O O O O O Si Si Si O Si O Si O O O O O Si Si Si O O O O O Hf O O O O O Hf O Hf O Hf O O O O Hf O O O O O Hf O Hf Hf O Hf O O Hf Hf O O O O Hf O O Hf O O Hf Hf O Hf Hf O Hf Hf O O O Hf O O O O Hf O Hf O O Hf Hf O O O O O O O Ra O Al O O Al O Al O O Ra O Al Ra O O Ra", "tags": "100010010110110111110011000011111010011100101100100110011100101100100111222212212121221211222221122221211212112212211212111111212112211222111111111111111111111111", "positions_angstrom": [[2.244, 0.004, 12.177], [0.858, 0.258, 6.4], [0.683, 7.931, 6.052], [0.767, 7.976, 7.682], [5.913, 3.795, 12.297], [5.648, 7.048, 6.307], [1.409, 3.101, 6.465], [3.7, 5.045, 13.018], [6.904, 7.275, 5.254], [3.146, 1.176, 11.526], [0.161, 8.908, 11.936], [8.52, 2.298, 7.928], [6.625, 6.045, 13.681], [6.698, 0.795, 13.966], [2.857, 6.079, 7.772], [2.648, 7.958, 12.51], [3.853, 6.704, 16.5], [6.981, 5.052, 12.522], [8.359, 8.013, 10.667], [1.937, 8.847, 10.006], [10.346, 3.455, 6.207], [1.143, 9.414, 5.518], [3.526, 2.432, 12.445], [9.368, 9.229, 10.966], [4.306, 6.373, 5.651], [8.108, 4.556, 6.706], [7.948, 8.412, 7.339], [8.141, 2.042, 5.454], [6.57, 1.571, 9.736], [7.685, 2.629, 9.298], [7.175, 5.752, 11.06], [1.796, 5.482, 10.27], [4.47, 3.651, 13.051], [8.178, 8.204, 5.718], [5.285, 0.644, 9.543], [1.36, 10.481, 7.923], [1.685, 6.778, 5.524], [3.654, 3.879, 9.161], [5.916, 9.69, 9.17], [1.165, 5.778, 12.946], [8.206, 0.493, 6.008], [6.148, 6.028, 7.455], [9.308, 3.192, 12.029], [6.993, 0.261, 7.103], [5.788, 3.219, 18.425], [1.783, 8.995, 11.661], [1.627, 2.932, 8.052], [8.802, 3.104, 6.531], [10.003, 9.599, 9.504], [5.395, 8.51, 7.036], [6.852, 3.969, 8.957], [8.631, 2.759, 10.608], [3.086, 7.195, 17.865], [9.749, 0.4, 6.522], [2.838, 5.842, 6.178], [2.945, 2.367, 8.942], [8.459, 6.446, 10.399], [8.463, 4.353, 12.771], [6.639, 9.308, 7.771], [1.596, 1.596, 5.832], [0.675, 5.248, 11.549], [2.412, 4.269, 5.892], [4.502, 0.486, 10.947], [4.174, 1.383, 8.518], [9.667, 7.594, 5.529], [8.064, 9.692, 5.013], [2.682, 5.124, 9.042], [0.899, 9.18, 8.773], [7.376, 5.182, 8.023], [8.449, 6.072, 8.825], [2.899, 6.706, 15.162], [2.288, 1.79, 10.275], [4.637, 6.52, 22.176], [4.307, 8.269, 23.986], [3.158, 10.02, 23.56], [7.116, 4.77, 23.94], [0.649, 3.04, 18.447], [9.56, 8.273, 23.984], [7.158, 10.023, 21.981], [3.3, 4.818, 19.544], [0.495, 1.27, 22.454], [5.784, 6.428, 18.583], [5.751, 4.769, 22.462], [8.608, 6.481, 18.208], [3.161, 3.019, 23.558], [1.864, 4.775, 23.936], [3.203, 2.531, 18.012], [7.164, 6.514, 21.979], [5.051, 7.819, 16.438], [7.427, 10.031, 19.896], [4.634, 3.02, 22.167], [4.633, 10.022, 22.176], [9.886, 6.523, 22.171], [1.862, 1.27, 23.926], [9.559, 4.775, 23.987], [10.035, 1.18, 18.674], [0.803, 1.24, 20.297], [8.414, 6.52, 23.564], [5.749, 1.272, 22.465], [9.557, 1.266, 23.982], [8.413, 3.021, 23.569], [6.107, 9.887, 18.343], [1.909, 3.024, 21.974], [2.201, 2.966, 19.797], [7.354, 6.502, 19.895], [7.165, 3.02, 21.982], [8.512, 4.685, 19.978], [9.885, 3.024, 22.178], [8.565, 1.326, 20.104], [9.136, 2.823, 16.159], [9.879, 10.02, 22.166], [7.118, 8.27, 23.932], [2.08, 6.567, 19.81], [1.909, 10.017, 21.973], [1.913, 6.519, 21.974], [7.281, 2.998, 19.85], [10.007, 4.82, 18.603], [4.304, 1.274, 23.986], [4.758, 8.343, 18.674], [3.161, 6.519, 23.562], [6.022, 8.294, 20.346], [4.737, 1.264, 18.427], [2.221, 10.016, 19.885], [4.356, 5.179, 16.856], [0.813, 4.814, 20.301], [0.81, 9.996, 18.383], [0.5, 4.774, 22.459], [3.544, 10.009, 18.236], [1.866, 8.272, 23.931], [10.253, 1.244, 16.42], [0.774, 8.24, 20.265], [8.412, 10.019, 23.562], [7.115, 1.274, 23.941], [9.913, 8.216, 18.479], [3.332, 8.234, 20.138], [4.306, 4.766, 23.981], [0.499, 8.274, 22.456], [5.747, 8.271, 22.462], [0.319, 3.669, 11.667], [7.342, 2.983, 15.428], [5.307, 1.096, 16.452], [8.591, 2.84, 18.055], [8.502, 8.246, 20.019], [6.024, 1.26, 20.203], [9.267, 1.973, 13.094], [1.517, 9.57, 15.886], [0.663, 6.471, 18.35], [2.722, 6.438, 13.412], [3.333, 1.255, 20.127], [9.849, 8.43, 16.501], [4.929, 4.791, 18.789], [9.906, 6.008, 10.949], [7.953, 0.887, 12.842], [8.748, 10.084, 18.289], [10.026, 4.514, 16.436], [7.359, 9.474, 16.011], [8.396, 10.291, 11.655], [5.938, 1.979, 15.12], [7.041, 5.582, 16.069], [5.993, 4.74, 20.372], [4.708, 3.107, 14.553], [2.326, 3.639, 15.982]]}, "structure_after_r2SCAN": {"cell_angstrom": [10.5, 10.5, 29.0], "elements": "O Si Si O O Si Si O O Si O O O O O O Si Si O O O O O Si O O O O O Si O O Si Si Si O O O O O Si O Si O O Si O Si O O O O O O Si Si Si O Si O Si O O O O O Si Si Si O O O O O Hf O O O O O Hf O Hf O Hf O O O O Hf O O O O O Hf O Hf Hf O Hf O O Hf Hf O O O O Hf O O Hf O O Hf Hf O Hf Hf O Hf Hf O O O Hf O O O O Hf O Hf O O Hf Hf O O O O O O O Ra O Al O O Al O Al O O Ra O Al Ra O O Ra", "tags": "100010010110110111110011000011111010011100101100100110011100101100100111222212212121221211222221122221211212112212211212111111212112211222111111111111111111111111", "positions_angstrom": [[2.23, -0.019, 12.142], [0.858, 0.258, 6.4], [0.683, 7.931, 6.052], [0.767, 7.976, 7.682], [5.862, 3.813, 12.154], [5.648, 7.048, 6.307], [1.409, 3.101, 6.465], [3.626, 4.99, 12.912], [6.904, 7.275, 5.254], [3.133, 1.152, 11.508], [0.194, 8.848, 11.879], [8.52, 2.298, 7.928], [6.513, 6.048, 13.576], [6.683, 0.784, 13.853], [2.857, 6.079, 7.772], [2.728, 7.928, 12.421], [3.922, 6.584, 16.441], [6.914, 5.068, 12.439], [8.361, 8.051, 10.631], [1.961, 8.842, 9.966], [10.346, 3.455, 6.207], [1.143, 9.414, 5.518], [3.517, 2.422, 12.372], [9.399, 9.241, 10.953], [4.306, 6.373, 5.651], [8.108, 4.556, 6.706], [7.948, 8.412, 7.339], [8.141, 2.042, 5.454], [6.594, 1.563, 9.736], [7.695, 2.636, 9.31], [7.145, 5.796, 10.978], [1.806, 5.534, 10.282], [4.465, 3.635, 12.999], [8.178, 8.204, 5.718], [5.292, 0.659, 9.543], [1.36, 10.481, 7.923], [1.685, 6.778, 5.524], [3.636, 3.897, 9.172], [5.922, 9.703, 9.155], [1.128, 5.922, 12.926], [8.206, 0.493, 6.008], [6.148, 6.028, 7.455], [9.314, 3.242, 12.003], [6.993, 0.261, 7.103], [5.838, 3.08, 18.335], [1.818, 8.96, 11.632], [1.627, 2.932, 8.052], [8.802, 3.104, 6.531], [10.007, 9.606, 9.474], [5.395, 8.51, 7.036], [6.852, 3.969, 8.957], [8.699, 2.799, 10.547], [3.119, 7.07, 17.779], [9.749, 0.4, 6.522], [2.838, 5.842, 6.178], [2.947, 2.379, 8.946], [8.448, 6.481, 10.368], [8.414, 4.394, 12.661], [6.639, 9.308, 7.771], [1.596, 1.596, 5.832], [0.661, 5.326, 11.561], [2.412, 4.269, 5.892], [4.483, 0.462, 10.91], [4.2, 1.425, 8.503], [9.667, 7.594, 5.529], [8.064, 9.692, 5.013], [2.722, 5.181, 9.094], [0.899, 9.18, 8.773], [7.376, 5.182, 8.023], [8.442, 6.105, 8.782], [2.958, 6.654, 15.104], [2.276, 1.757, 10.24], [4.711, 6.35, 22.09], [4.381, 8.1, 23.901], [3.232, 9.85, 23.475], [7.19, 4.6, 23.855], [0.683, 2.885, 18.341], [9.634, 8.103, 23.898], [7.232, 9.854, 21.896], [3.351, 4.666, 19.432], [0.568, 1.101, 22.369], [5.839, 6.271, 18.502], [5.825, 4.6, 22.377], [8.661, 6.296, 18.167], [3.235, 2.85, 23.473], [1.937, 4.606, 23.851], [3.242, 2.374, 17.916], [7.238, 6.344, 21.894], [5.114, 7.698, 16.382], [7.48, 9.877, 19.813], [4.708, 2.85, 22.082], [4.707, 9.853, 22.091], [9.959, 6.354, 22.086], [1.936, 1.101, 23.841], [9.633, 4.606, 23.902], [10.072, 1.007, 18.588], [0.865, 1.083, 20.196], [8.488, 6.351, 23.478], [5.823, 1.103, 22.38], [9.631, 1.096, 23.897], [8.486, 2.852, 23.484], [6.135, 9.746, 18.283], [1.983, 2.854, 21.889], [2.243, 2.802, 19.694], [7.402, 6.34, 19.824], [7.238, 2.851, 21.897], [8.569, 4.512, 19.93], [9.959, 2.855, 22.093], [8.627, 1.165, 20.036], [9.138, 2.693, 16.133], [9.953, 9.851, 22.08], [7.192, 8.1, 23.847], [2.139, 6.414, 19.729], [1.983, 9.848, 21.888], [1.987, 6.35, 21.889], [7.327, 2.841, 19.775], [10.05, 4.67, 18.553], [4.377, 1.105, 23.901], [4.811, 8.205, 18.6], [3.235, 6.35, 23.476], [6.078, 8.127, 20.259], [4.784, 1.13, 18.344], [2.272, 9.863, 19.796], [4.403, 5.057, 16.759], [0.877, 4.644, 20.216], [0.844, 9.829, 18.311], [0.574, 4.605, 22.374], [3.58, 9.863, 18.14], [1.94, 8.103, 23.846], [10.252, 1.1, 16.302], [0.838, 8.074, 20.179], [8.486, 9.85, 23.477], [7.189, 1.105, 23.856], [9.951, 8.05, 18.39], [3.394, 8.081, 20.059], [4.379, 4.596, 23.896], [0.572, 8.104, 22.37], [5.821, 8.102, 22.377], [0.327, 3.747, 11.682], [7.394, 2.95, 15.293], [5.419, 1.006, 16.369], [8.6, 2.667, 18.002], [8.551, 8.089, 19.937], [6.079, 1.109, 20.114], [9.307, 2.011, 13.033], [1.594, 9.379, 15.892], [0.718, 6.303, 18.276], [2.756, 6.426, 13.384], [3.394, 1.103, 20.042], [9.873, 8.244, 16.427], [4.981, 4.643, 18.685], [9.903, 6.036, 10.876], [7.997, 0.911, 12.835], [8.782, 9.926, 18.214], [10.018, 4.388, 16.369], [7.333, 9.421, 15.983], [8.495, 10.351, 11.624], [5.978, 1.958, 15.06], [7.161, 5.583, 16.025], [6.042, 4.58, 20.283], [4.736, 3.064, 14.468], [2.29, 3.603, 15.964]]}, "run_times": ["melt and quench of 2 cells with the learned potential PET-MAD, 64 runs (162 atoms): 1,942 to 4,843 s each on 4 vCPUs (AMD EPYC, Intel Xeon).", "r²SCAN relaxation, 128 runs (162 atoms): 213 to 3,487 s each on 16 vCPUs (AMD EPYC, Intel Xeon).", "HSE06 single point, 4 runs (162 atoms): 489 to 642 s each on 16 vCPUs (AMD EPYC)."]}